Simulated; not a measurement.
{"material": "amorphous Ta₀.₇Al₀.₃O₂.₂ on GaN", "family": "amorphous insulators on GaN and silicon carbide", "design": {"channel": "GaN", "host": "Ta", "guest": "Al", "share": 0.3, "nitrogen": 0}, "what": "one periodic stack of amorphous Ta₀.₇Al₀.₃O₂.₂ and GaN(0001), with two interfaces", "formula": "Al10Ga120Ta24H18N120O84", "method": "Quenched from the melt with the learned potential PET-MAD, and partly relaxed in r²SCAN with the channel's inner planes held. The barriers use this stack's line-up, HSE06 edges for the channel, and dielectric-dependent PBE0 edges for the vibrating glass. The channel is two mirrored halves, whose backs are capped with hydrogen and face each other across a gap.", "check_against_measurements": {"summary": "Barriers for holes were compared with 18 photoemission values from three groups, mostly of simple oxides on GaN. A change of insulator within one group's values was 0.63 eV off, against 1.03 eV for predicting no change, but among the metal oxides alone it was hardly better than predicting no change. Barriers for electrons failed the same check (1.6 eV off, no better than no change), and oxynitrides, the interface's own dipole and the other properties are unchecked.", "properties": {"barrier for holes": {"bar": "missed, with an error in a change of 0.63 eV, where 0.5 was allowed and predicting no change gives 1.03", "least_change_taken_as_resolved": "0.65 eV"}}, "failed": {"barrier for electrons": "an error in a change of 1.63 eV, against a bar of 0.50 and 1.60 for predicting no change"}}, "known_limit": "Against 12 measured cases on GaN and SiC, ten of this method's conduction edges were within about 0.8 eV, as often high as low. MgO's was about 3 eV too low, and that of an oxide of Al and Ti 1.5 eV too high. So a change in the barrier for electrons between insulators was no better than predicting none.", "caveats": ["By our own rule, a cell is partly crystallised if its cations' strongest Bragg peak is over half a perfect crystal's. Glassy ones have 0.15 to 0.4 of it, and some lie between.", "The hybrid's gaps of these glasses can miss those of real films by about 2 eV either way. Silica's is 9.9 eV against a measured 8.9 (Afanas'ev and Stesmans, 2000), and MgO's barriers on GaN are 2.3 eV for holes and 0.1 for electrons, against a measured 1.2 and 2.8 (Supardan and colleagues, 2019)."], "against_photoemission": "This very pair wasn't compared. In the check's Ta₂O₅ on GaN, the insulator's conduction edge over the channel's valence edge is 0.78 eV above one group's measured value, and the barrier for holes is 0.44 eV above one group's measured value. This design may miss by another amount.", "quench_ps": 13.8, "partly_crystallised": false, "strongest_bragg_peak_of_the_cations": 0.265, "barriers_ev": {"electrons": 1.406, "holes": 1.523}, "r2scan_gap_at_one_k_point_ev": 2.313, "largest_force_left_ev_angstrom": 0.096, "structure_from_learned_potential": {"lattice_angstrom": [[9.567, 5.524, 0.0], [-9.567, 5.524, 0.0], [0.0, 0.0, 45.86]], "sites_fractional": [["Ga", 0.9978, 0.4978, 0.6108], ["Ga", 0.1648, 0.8275, 0.6133], ["Ga", 0.0005, 0.0003, 0.6129], ["Ga", 0.1596, 0.3288, 0.61], ["Ga", 0.3305, 0.6619, 0.6102], ["Ga", 0.334, 0.1661, 0.6104], ["Ga", 0.4937, 0.4941, 0.6128], ["Ga", 0.6639, 0.8305, 0.6128], ["Ga", 0.4948, 0.9933, 0.6119], ["Ga", 0.6714, 0.3339, 0.6122], ["Ga", 0.8346, 0.6664, 0.6108], ["Ga", 0.8286, 0.1577, 0.6127], ["N", 0.1652, 0.6643, 0.5971], ["N", 0.33, 0.9965, 0.5983], ["N", 0.1676, 0.1662, 0.5975], ["N", 0.3293, 0.495, 0.5969], ["N", 0.4953, 0.8287, 0.5972], ["N", 0.5029, 0.3325, 0.5985], ["N", 0.6626, 0.6615, 0.5991], ["N", 0.8329, 0.9956, 0.5976], ["N", 0.6635, 0.1615, 0.599], ["N", 0.8332, 0.4995, 0.5963], ["N", 0.0029, 0.8354, 0.5985], ["N", 0.9915, 0.327, 0.5977], ["Ga", 0.1665, 0.6667, 0.555], ["Ga", 0.3327, 0.9988, 0.5555], ["Ga", 0.1664, 0.1662, 0.5551], ["Ga", 0.3332, 0.4995, 0.5549], ["Ga", 0.4996, 0.8328, 0.5552], ["Ga", 0.5011, 0.3339, 0.5556], ["Ga", 0.6659, 0.666, 0.556], ["Ga", 0.8334, 0.9994, 0.5555], ["Ga", 0.6666, 0.1661, 0.5559], ["Ga", 0.8334, 0.5, 0.5548], ["Ga", 0.0011, 0.8342, 0.5558], ["Ga", 0.9982, 0.3324, 0.5552], ["N", 0.0, 0.5, 0.5412], ["N", 0.1667, 0.8333, 0.5412], ["N", 0.0, 0.0, 0.5412], ["N", 0.1667, 0.3333, 0.5412], ["N", 0.3333, 0.6667, 0.5412], ["N", 0.3333, 0.1667, 0.5412], ["N", 0.5, 0.5, 0.5412], ["N", 0.6667, 0.8333, 0.5412], ["N", 0.5, 0.0, 0.5412], ["N", 0.6667, 0.3333, 0.5412], ["N", 0.8333, 0.6667, 0.5412], ["N", 0.8333, 0.1667, 0.5412], ["Ga", 0.0, 0.5, 0.4985], ["Ga", 0.1667, 0.8333, 0.4985], ["Ga", 0.0, 0.0, 0.4985], ["Ga", 0.1667, 0.3333, 0.4985], ["Ga", 0.3333, 0.6667, 0.4985], ["Ga", 0.3333, 0.1667, 0.4985], ["Ga", 0.5, 0.5, 0.4985], ["Ga", 0.6667, 0.8333, 0.4985], ["Ga", 0.5, 0.0, 0.4985], ["Ga", 0.6667, 0.3333, 0.4985], ["Ga", 0.8333, 0.6667, 0.4985], ["Ga", 0.8333, 0.1667, 0.4985], ["N", 0.1667, 0.6667, 0.4846], ["N", 0.3333, 1.0, 0.4846], ["N", 0.1667, 0.1667, 0.4846], ["N", 0.3333, 0.5, 0.4846], ["N", 0.5, 0.8333, 0.4846], ["N", 0.5, 0.3333, 0.4846], ["N", 0.6667, 0.6667, 0.4846], ["N", 0.8333, 1.0, 0.4846], ["N", 0.6667, 0.1667, 0.4846], ["N", 0.8333, 0.5, 0.4846], ["N", 0.0, 0.8333, 0.4846], ["N", 1.0, 0.3333, 0.4846], ["Ga", 0.1667, 0.6667, 0.4419], ["Ga", 0.3333, 1.0, 0.4419], ["Ga", 0.1667, 0.1667, 0.4419], ["Ga", 0.3333, 0.5, 0.4419], ["Ga", 0.5, 0.8333, 0.4419], ["Ga", 0.5, 0.3333, 0.4419], ["Ga", 0.6667, 0.6667, 0.4419], ["Ga", 0.8333, 1.0, 0.4419], ["Ga", 0.6667, 0.1667, 0.4419], ["Ga", 0.8333, 0.5, 0.4419], ["Ga", 0.0, 0.8333, 0.4419], ["Ga", 1.0, 0.3333, 0.4419], ["N", 0.0, 0.5, 0.428], ["N", 0.1667, 0.8333, 0.428], ["N", 0.0, 0.0, 0.428], ["N", 0.1667, 0.3333, 0.428], ["N", 0.3333, 0.6667, 0.428], ["N", 0.3333, 0.1667, 0.428], ["N", 0.5, 0.5, 0.428], ["N", 0.6667, 0.8333, 0.428], ["N", 0.5, 0.0, 0.428], ["N", 0.6667, 0.3333, 0.428], ["N", 0.8333, 0.6667, 0.428], ["N", 0.8333, 0.1667, 0.428], ["Ga", 0.0, 0.5, 0.3853], ["Ga", 0.1667, 0.8333, 0.3853], ["Ga", 0.0, 0.0, 0.3853], ["Ga", 0.1667, 0.3333, 0.3853], ["Ga", 0.3333, 0.6667, 0.3853], ["Ga", 0.3333, 0.1667, 0.3853], ["Ga", 0.5, 0.5, 0.3853], ["Ga", 0.6667, 0.8333, 0.3853], ["Ga", 0.5, 0.0, 0.3853], ["Ga", 0.6667, 0.3333, 0.3853], ["Ga", 0.8333, 0.6667, 0.3853], ["Ga", 0.8333, 0.1667, 0.3853], ["N", 0.1667, 0.6667, 0.3713], ["N", 0.3333, 1.0, 0.3713], ["N", 0.1667, 0.1667, 0.3713], ["N", 0.3333, 0.5, 0.3713], ["N", 0.5, 0.8333, 0.3713], ["N", 0.5, 0.3333, 0.3713], ["N", 0.6667, 0.6667, 0.3713], ["N", 0.8333, 1.0, 0.3713], ["N", 0.6667, 0.1667, 0.3713], ["N", 0.8333, 0.5, 0.3713], ["N", 0.0, 0.8333, 0.3713], ["N", 1.0, 0.3333, 0.3713], ["H", 0.3333, 1.0, 0.3491], ["H", 0.1667, 0.1667, 0.3491], ["H", 0.3333, 0.5, 0.3491], ["H", 0.5, 0.8333, 0.3491], ["H", 0.6667, 0.6667, 0.3491], ["H", 0.6667, 0.1667, 0.3491], ["H", 0.8333, 0.5, 0.3491], ["H", 0.0, 0.8333, 0.3491], ["H", 1.0, 0.3333, 0.3491], ["Ga", 0.0034, 0.5063, 0.0002], ["Ga", 0.1677, 0.8362, 0.9993], ["Ga", 0.0189, 0.0134, 0.0035], ["Ga", 0.1713, 0.3407, 0.0028], ["Ga", 0.3357, 0.6734, 0.9989], ["Ga", 0.3381, 0.1791, 0.9963], ["Ga", 0.505, 0.5072, 0.0002], ["Ga", 0.6702, 0.8384, 0.0032], ["Ga", 0.504, 0.002, 0.9996], ["Ga", 0.669, 0.3406, 0.0016], ["Ga", 0.8349, 0.677, 0.0], ["Ga", 0.8377, 0.1745, 0.0009], ["N", 0.1675, 0.6715, 0.0145], ["N", 0.3366, 0.007, 0.0108], ["N", 0.1797, 0.18, 0.0163], ["N", 0.3389, 0.5083, 0.0136], ["N", 0.5017, 0.8373, 0.015], ["N", 0.5036, 0.3404, 0.0148], ["N", 0.6708, 0.672, 0.0152], ["N", 0.8442, 0.0095, 0.0134], ["N", 0.6691, 0.1718, 0.0139], ["N", 0.8382, 0.5104, 0.0132], ["N", 0.0023, 0.8367, 0.0147], ["N", 0.0017, 0.3399, 0.0145], ["Ga", 0.167, 0.6673, 0.0565], ["Ga", 0.3338, 0.0017, 0.0552], ["Ga", 0.1698, 0.1688, 0.0577], ["Ga", 0.335, 0.5019, 0.0564], ["Ga", 0.499, 0.8333, 0.0569], ["Ga", 0.4996, 0.3337, 0.0566], ["Ga", 0.6671, 0.6664, 0.0573], ["Ga", 0.8351, 0.0016, 0.0568], ["Ga", 0.6665, 0.167, 0.0567], ["Ga", 0.8344, 0.5018, 0.0564], ["Ga", 0.0003, 0.8326, 0.057], ["Ga", 0.0001, 0.3343, 0.057], ["N", 0.0, 0.5, 0.0706], ["N", 0.1667, 0.8333, 0.0706], ["N", 0.0, 0.0, 0.0706], ["N", 0.1667, 0.3333, 0.0706], ["N", 0.3333, 0.6667, 0.0706], ["N", 0.3333, 0.1667, 0.0706], ["N", 0.5, 0.5, 0.0706], ["N", 0.6667, 0.8333, 0.0706], ["N", 0.5, 0.0, 0.0706], ["N", 0.6667, 0.3333, 0.0706], ["N", 0.8333, 0.6667, 0.0706], ["N", 0.8333, 0.1667, 0.0706], ["Ga", 0.0, 0.5, 0.1133], ["Ga", 0.1667, 0.8333, 0.1133], ["Ga", 0.0, 0.0, 0.1133], ["Ga", 0.1667, 0.3333, 0.1133], ["Ga", 0.3333, 0.6667, 0.1133], ["Ga", 0.3333, 0.1667, 0.1133], ["Ga", 0.5, 0.5, 0.1133], ["Ga", 0.6667, 0.8333, 0.1133], ["Ga", 0.5, 0.0, 0.1133], ["Ga", 0.6667, 0.3333, 0.1133], ["Ga", 0.8333, 0.6667, 0.1133], ["Ga", 0.8333, 0.1667, 0.1133], ["N", 0.1667, 0.6667, 0.1272], ["N", 0.3333, 1.0, 0.1272], ["N", 0.1667, 0.1667, 0.1272], ["N", 0.3333, 0.5, 0.1272], ["N", 0.5, 0.8333, 0.1272], ["N", 0.5, 0.3333, 0.1272], ["N", 0.6667, 0.6667, 0.1272], ["N", 0.8333, 1.0, 0.1272], ["N", 0.6667, 0.1667, 0.1272], ["N", 0.8333, 0.5, 0.1272], ["N", 0.0, 0.8333, 0.1272], ["N", 1.0, 0.3333, 0.1272], ["Ga", 0.1667, 0.6667, 0.1699], ["Ga", 0.3333, 1.0, 0.1699], ["Ga", 0.1667, 0.1667, 0.1699], ["Ga", 0.3333, 0.5, 0.1699], ["Ga", 0.5, 0.8333, 0.1699], ["Ga", 0.5, 0.3333, 0.1699], ["Ga", 0.6667, 0.6667, 0.1699], ["Ga", 0.8333, 1.0, 0.1699], ["Ga", 0.6667, 0.1667, 0.1699], ["Ga", 0.8333, 0.5, 0.1699], ["Ga", 0.0, 0.8333, 0.1699], ["Ga", 1.0, 0.3333, 0.1699], ["N", 0.0, 0.5, 0.1839], ["N", 0.1667, 0.8333, 0.1839], ["N", 0.0, 0.0, 0.1839], ["N", 0.1667, 0.3333, 0.1839], ["N", 0.3333, 0.6667, 0.1839], ["N", 0.3333, 0.1667, 0.1839], ["N", 0.5, 0.5, 0.1839], ["N", 0.6667, 0.8333, 0.1839], ["N", 0.5, 0.0, 0.1839], ["N", 0.6667, 0.3333, 0.1839], ["N", 0.8333, 0.6667, 0.1839], ["N", 0.8333, 0.1667, 0.1839], ["Ga", 0.0, 0.5, 0.2265], ["Ga", 0.1667, 0.8333, 0.2265], ["Ga", 0.0, 0.0, 0.2265], ["Ga", 0.1667, 0.3333, 0.2265], ["Ga", 0.3333, 0.6667, 0.2265], ["Ga", 0.3333, 0.1667, 0.2265], ["Ga", 0.5, 0.5, 0.2265], ["Ga", 0.6667, 0.8333, 0.2265], ["Ga", 0.5, 0.0, 0.2265], ["Ga", 0.6667, 0.3333, 0.2265], ["Ga", 0.8333, 0.6667, 0.2265], ["Ga", 0.8333, 0.1667, 0.2265], ["N", 0.1667, 0.6667, 0.2405], ["N", 0.3333, 1.0, 0.2405], ["N", 0.1667, 0.1667, 0.2405], ["N", 0.3333, 0.5, 0.2405], ["N", 0.5, 0.8333, 0.2405], ["N", 0.5, 0.3333, 0.2405], ["N", 0.6667, 0.6667, 0.2405], ["N", 0.8333, 1.0, 0.2405], ["N", 0.6667, 0.1667, 0.2405], ["N", 0.8333, 0.5, 0.2405], ["N", 0.0, 0.8333, 0.2405], ["N", 1.0, 0.3333, 0.2405], ["H", 0.3333, 1.0, 0.2627], ["H", 0.1667, 0.1667, 0.2627], ["H", 0.3333, 0.5, 0.2627], ["H", 0.5, 0.8333, 0.2627], ["H", 0.6667, 0.6667, 0.2627], ["H", 0.6667, 0.1667, 0.2627], ["H", 0.8333, 0.5, 0.2627], ["H", 0.0, 0.8333, 0.2627], ["H", 1.0, 0.3333, 0.2627], ["O", 0.1927, 0.8122, 0.6532], ["Ta", 0.2866, 0.4682, 0.673], ["O", 0.3068, 0.6773, 0.9608], ["O", 0.8399, 0.7365, 0.9574], ["O", 0.6921, 0.5385, 0.6911], ["O", 0.5635, 0.7781, 0.7561], ["O", 0.064, 0.8823, 0.9043], ["O", 0.7358, 0.7117, 0.7308], ["O", 0.0138, 0.6057, 0.6993], ["O", 0.8837, 0.9944, 0.7043], ["O", 0.319, 0.7772, 0.6957], ["O", 0.9389, 0.9933, 0.8645], ["O", 0.3016, 0.1801, 0.7634], ["Ta", 0.5622, 0.3875, 0.9372], ["O", 0.2953, 0.5074, 0.804], ["Ta", 0.0853, 0.2151, 0.9292], ["O", 0.9316, 0.2598, 0.7051], ["O", 0.0201, 0.0418, 0.652], ["Ta", 0.1597, 0.5312, 0.7833], ["O", 0.0301, 0.4169, 0.7532], ["O", 0.5487, 0.5414, 0.9605], ["O", 0.6731, 0.099, 0.9073], ["O", 0.5032, 0.2707, 0.902], ["O", 0.8267, 0.1813, 0.9589], ["Ta", 0.3183, 0.1874, 0.6891], ["Ta", 0.8989, 0.2163, 0.7801], ["Ta", 0.4186, 0.7625, 0.7303], ["O", 0.433, 0.8123, 0.8902], ["O", 0.1645, 0.5023, 0.6969], ["O", 0.0067, 0.4979, 0.9588], ["O", 0.9499, 0.0902, 0.8094], ["Ta", 0.6823, 0.0023, 0.9388], ["Al", 0.0698, 0.7888, 0.7923], ["O", 0.1854, 0.2448, 0.6949], ["Al", 0.3492, 0.2383, 0.8819], ["O", 0.0248, 0.3628, 0.8062], ["O", 0.139, 0.6778, 0.7969], ["Ta", 0.9746, 0.1481, 0.6781], ["O", 0.4101, 0.8368, 0.8346], ["Ta", 0.8419, 0.5212, 0.6731], ["O", 0.1258, 0.0254, 0.9689], ["Ta", 0.6914, 0.5982, 0.858], ["O", 0.782, 0.2823, 0.7681], ["Al", 0.5911, 0.8252, 0.8795], ["O", 0.2366, 0.5481, 0.8577], ["O", 0.8667, 0.6689, 0.6499], ["O", 0.7892, 0.3761, 0.9128], ["Ta", 0.0684, 0.9125, 0.8601], ["O", 0.6509, 0.5648, 0.9128], ["Ta", 0.7455, 0.8957, 0.7343], ["O", 0.5979, 0.8591, 0.7055], ["Ta", 0.6939, 0.2711, 0.8798], ["O", 0.7446, 0.1117, 0.8104], ["O", 0.3818, 0.3806, 0.8586], ["Ta", 0.3787, 0.0582, 0.7616], ["O", 0.3034, 0.0208, 0.7024], ["O", 0.2938, 0.6181, 0.6506], ["O", 0.5916, 0.5016, 0.7599], ["O", 0.1184, 0.7881, 0.9587], ["Al", 0.1571, 0.6458, 0.6732], ["O", 0.1552, 0.7986, 0.8563], ["O", 0.6875, 0.4207, 0.8602], ["O", 0.3484, 0.1665, 0.6509], ["Ta", 0.2626, 0.7186, 0.8713], ["Ta", 0.1246, 0.0961, 0.7857], ["O", 0.042, 0.1705, 0.7615], ["Al", 0.8947, 0.3492, 0.9371], ["O", 0.4875, 0.978, 0.6526], ["O", 0.0038, 0.3123, 0.915], ["O", 0.8183, 0.1216, 0.6536], ["O", 0.6377, 0.0931, 0.6963], ["Ta", 0.5712, 0.5263, 0.7192], ["O", 0.6709, 0.8389, 0.9637], ["O", 0.4276, 0.4582, 0.6514], ["Ta", 0.7157, 0.2105, 0.7273], ["O", 0.1613, 0.6605, 0.9062], ["Ta", 0.0156, 0.8826, 0.942], ["O", 0.1482, 0.3044, 0.9639], ["O", 0.4629, 0.3285, 0.7092], ["O", 0.4298, 0.5666, 0.7069], ["O", 0.683, 0.6228, 0.8166], ["O", 0.3905, 0.8969, 0.7486], ["Al", 0.3388, 0.9221, 0.6753], ["O", 0.235, 0.0788, 0.8651], ["O", 0.4065, 0.2623, 0.9596], ["O", 0.2817, 0.612, 0.7512], ["Al", 0.0014, 0.4426, 0.7154], ["O", 0.8068, 0.3923, 0.712], ["Al", 0.6651, 0.7014, 0.9387], ["O", 0.5347, 0.1185, 0.8573], ["O", 0.6446, 0.8405, 0.6508], ["O", 0.9009, 0.6699, 0.7793], ["O", 0.1274, 0.3263, 0.6506], ["O", 0.8727, 0.7269, 0.8634], ["Ta", 0.7397, 0.6749, 0.777], ["O", 0.2415, 0.2482, 0.9091], ["O", 0.5395, 0.1809, 0.7408], ["O", 0.0585, 0.9154, 0.8166], ["Ta", 0.2392, 0.3893, 0.8386], ["O", 0.6801, 0.9651, 0.8546], ["O", 0.6699, 0.841, 0.9138], ["Ta", 0.8848, 0.1099, 0.8458], ["O", 0.7195, 0.3637, 0.651], ["O", 0.2208, 0.2333, 0.8127], ["Al", 0.6352, 0.9696, 0.6703], ["O", 0.8275, 0.2485, 0.8608], ["O", 0.538, 0.9942, 0.9601], ["Al", 0.1591, 0.6563, 0.944], ["O", 0.9467, 0.0201, 0.9333], ["O", 0.4582, 0.0646, 0.7978], ["O", 0.8227, 0.8728, 0.7726], ["O", 0.768, 0.0729, 0.7479], ["O", 0.6886, 0.3713, 0.9616], ["O", 0.0065, 0.5203, 0.6504], ["Ta", 0.5517, 0.0142, 0.8281], ["O", 0.579, 0.6737, 0.866], ["O", 0.1671, 0.9333, 0.7694], ["O", 0.0722, 0.2611, 0.8567]]}, "structure_after_r2scan": {"lattice_angstrom": [[9.567, 5.524, 0.0], [-9.567, 5.524, 0.0], [0.0, 0.0, 45.86]], "sites_fractional": [["Ga", 0.9974, 0.4979, 0.6101], ["Ga", 0.1654, 0.8276, 0.6135], ["Ga", 0.0009, 0.0013, 0.6131], ["Ga", 0.1593, 0.3295, 0.6096], ["Ga", 0.3299, 0.6616, 0.6101], ["Ga", 0.334, 0.1659, 0.6107], ["Ga", 0.4931, 0.4942, 0.6123], ["Ga", 0.6643, 0.8311, 0.6124], ["Ga", 0.4945, 0.9929, 0.6121], ["Ga", 0.6718, 0.3338, 0.6114], ["Ga", 0.8347, 0.6672, 0.6101], ["Ga", 0.8283, 0.1584, 0.6121], ["N", 0.1654, 0.665, 0.5969], ["N", 0.3303, 0.9967, 0.5985], ["N", 0.1682, 0.167, 0.5977], ["N", 0.3286, 0.4951, 0.5966], ["N", 0.4952, 0.8286, 0.5973], ["N", 0.5024, 0.3323, 0.5985], ["N", 0.6621, 0.6616, 0.599], ["N", 0.8339, 0.9965, 0.5975], ["N", 0.6628, 0.1607, 0.5987], ["N", 0.8334, 0.5004, 0.5959], ["N", 0.0042, 0.837, 0.5986], ["N", 0.9913, 0.3272, 0.5973], ["Ga", 0.1667, 0.6671, 0.555], ["Ga", 0.3328, 0.9989, 0.5556], ["Ga", 0.1666, 0.1663, 0.5551], ["Ga", 0.333, 0.4997, 0.5547], ["Ga", 0.4995, 0.8329, 0.5552], ["Ga", 0.5008, 0.3338, 0.5555], ["Ga", 0.6658, 0.6661, 0.5558], ["Ga", 0.8337, 0.9996, 0.5555], ["Ga", 0.6663, 0.1657, 0.5557], ["Ga", 0.8334, 0.5002, 0.5544], ["Ga", 0.0015, 0.8347, 0.5558], ["Ga", 0.9982, 0.3324, 0.5549], ["N", 0.0, 0.5, 0.5412], ["N", 0.1667, 0.8333, 0.5412], ["N", 0.0, 0.0, 0.5412], ["N", 0.1667, 0.3333, 0.5412], ["N", 0.3333, 0.6667, 0.5412], ["N", 0.3333, 0.1667, 0.5412], ["N", 0.5, 0.5, 0.5412], ["N", 0.6667, 0.8333, 0.5412], ["N", 0.5, 0.0, 0.5412], ["N", 0.6667, 0.3333, 0.5412], ["N", 0.8333, 0.6667, 0.5412], ["N", 0.8333, 0.1667, 0.5412], ["Ga", 0.0, 0.5, 0.4985], ["Ga", 0.1667, 0.8333, 0.4985], ["Ga", 0.0, 0.0, 0.4985], ["Ga", 0.1667, 0.3333, 0.4985], ["Ga", 0.3333, 0.6667, 0.4985], ["Ga", 0.3333, 0.1667, 0.4985], ["Ga", 0.5, 0.5, 0.4985], ["Ga", 0.6667, 0.8333, 0.4985], ["Ga", 0.5, 0.0, 0.4985], ["Ga", 0.6667, 0.3333, 0.4985], ["Ga", 0.8333, 0.6667, 0.4985], ["Ga", 0.8333, 0.1667, 0.4985], ["N", 0.1667, 0.6667, 0.4846], ["N", 0.3333, 1.0, 0.4846], ["N", 0.1667, 0.1667, 0.4846], ["N", 0.3333, 0.5, 0.4846], ["N", 0.5, 0.8333, 0.4846], ["N", 0.5, 0.3333, 0.4846], ["N", 0.6667, 0.6667, 0.4846], ["N", 0.8333, 1.0, 0.4846], ["N", 0.6667, 0.1667, 0.4846], ["N", 0.8333, 0.5, 0.4846], ["N", 0.0, 0.8333, 0.4846], ["N", 1.0, 0.3333, 0.4846], ["Ga", 0.1667, 0.6667, 0.4419], ["Ga", 0.3333, 1.0, 0.4419], ["Ga", 0.1667, 0.1667, 0.4419], ["Ga", 0.3333, 0.5, 0.4419], ["Ga", 0.5, 0.8333, 0.4419], ["Ga", 0.5, 0.3333, 0.4419], ["Ga", 0.6667, 0.6667, 0.4419], ["Ga", 0.8333, 1.0, 0.4419], ["Ga", 0.6667, 0.1667, 0.4419], ["Ga", 0.8333, 0.5, 0.4419], ["Ga", 0.0, 0.8333, 0.4419], ["Ga", 1.0, 0.3333, 0.4419], ["N", 0.0, 0.5, 0.428], ["N", 0.1667, 0.8333, 0.428], ["N", 0.0, 0.0, 0.428], ["N", 0.1667, 0.3333, 0.428], ["N", 0.3333, 0.6667, 0.428], ["N", 0.3333, 0.1667, 0.428], ["N", 0.5, 0.5, 0.428], ["N", 0.6667, 0.8333, 0.428], ["N", 0.5, 0.0, 0.428], ["N", 0.6667, 0.3333, 0.428], ["N", 0.8333, 0.6667, 0.428], ["N", 0.8333, 0.1667, 0.428], ["Ga", 0.0, 0.5, 0.3853], ["Ga", 0.1667, 0.8333, 0.3853], ["Ga", 0.0, 0.0, 0.3853], ["Ga", 0.1667, 0.3333, 0.3853], ["Ga", 0.3333, 0.6667, 0.3853], ["Ga", 0.3333, 0.1667, 0.3853], ["Ga", 0.5, 0.5, 0.3853], ["Ga", 0.6667, 0.8333, 0.3853], ["Ga", 0.5, 0.0, 0.3853], ["Ga", 0.6667, 0.3333, 0.3853], ["Ga", 0.8333, 0.6667, 0.3853], ["Ga", 0.8333, 0.1667, 0.3853], ["N", 0.1667, 0.6667, 0.3713], ["N", 0.3333, 1.0, 0.3713], ["N", 0.1667, 0.1667, 0.3713], ["N", 0.3333, 0.5, 0.3713], ["N", 0.5, 0.8333, 0.3713], ["N", 0.5, 0.3333, 0.3713], ["N", 0.6667, 0.6667, 0.3713], ["N", 0.8333, 1.0, 0.3713], ["N", 0.6667, 0.1667, 0.3713], ["N", 0.8333, 0.5, 0.3713], ["N", 0.0, 0.8333, 0.3713], ["N", 1.0, 0.3333, 0.3713], ["H", 0.3333, 1.0, 0.3491], ["H", 0.1667, 0.1667, 0.3491], ["H", 0.3333, 0.5, 0.3491], ["H", 0.5, 0.8333, 0.3491], ["H", 0.6667, 0.6667, 0.3491], ["H", 0.6667, 0.1667, 0.3491], ["H", 0.8333, 0.5, 0.3491], ["H", 0.0, 0.8333, 0.3491], ["H", 1.0, 0.3333, 0.3491], ["Ga", 0.9992, 0.5022, 0.0008], ["Ga", 0.1695, 0.832, 0.0011], ["Ga", 0.0089, 0.0086, 0.0011], ["Ga", 0.1658, 0.3348, 0.0013], ["Ga", 0.333, 0.6661, 0.9985], ["Ga", 0.3449, 0.179, 0.9971], ["Ga", 0.5022, 0.5015, 0.0004], ["Ga", 0.6667, 0.8338, 0.0022], ["Ga", 0.5058, 0.9987, 0.9993], ["Ga", 0.6683, 0.3367, 0.0022], ["Ga", 0.8301, 0.6688, 0.0008], ["Ga", 0.8334, 0.1725, 0.9996], ["N", 0.1667, 0.6671, 0.0146], ["N", 0.3369, 0.0038, 0.011], ["N", 0.1761, 0.1714, 0.0141], ["N", 0.3347, 0.5006, 0.0134], ["N", 0.498, 0.8303, 0.0148], ["N", 0.5044, 0.3384, 0.0154], ["N", 0.6678, 0.6682, 0.0153], ["N", 0.8387, 0.0064, 0.0131], ["N", 0.6665, 0.1683, 0.0146], ["N", 0.8358, 0.5066, 0.0146], ["N", 0.0019, 0.835, 0.0134], ["N", 0.9984, 0.3364, 0.0147], ["Ga", 0.1669, 0.6663, 0.0568], ["Ga", 0.3346, 0.0016, 0.0554], ["Ga", 0.1691, 0.1678, 0.0565], ["Ga", 0.3339, 0.5007, 0.0562], ["Ga", 0.4988, 0.8324, 0.0567], ["Ga", 0.5001, 0.3339, 0.057], ["Ga", 0.6665, 0.6662, 0.0572], ["Ga", 0.8343, 0.0015, 0.0563], ["Ga", 0.6665, 0.1665, 0.0567], ["Ga", 0.8339, 0.5012, 0.0569], ["Ga", 1.0, 0.8331, 0.0566], ["Ga", 0.9994, 0.3336, 0.0568], ["N", 0.0, 0.5, 0.0706], ["N", 0.1667, 0.8333, 0.0706], ["N", 0.0, 0.0, 0.0706], ["N", 0.1667, 0.3333, 0.0706], ["N", 0.3333, 0.6667, 0.0706], ["N", 0.3333, 0.1667, 0.0706], ["N", 0.5, 0.5, 0.0706], ["N", 0.6667, 0.8333, 0.0706], ["N", 0.5, 0.0, 0.0706], ["N", 0.6667, 0.3333, 0.0706], ["N", 0.8333, 0.6667, 0.0706], ["N", 0.8333, 0.1667, 0.0706], ["Ga", 0.0, 0.5, 0.1133], ["Ga", 0.1667, 0.8333, 0.1133], ["Ga", 0.0, 0.0, 0.1133], ["Ga", 0.1667, 0.3333, 0.1133], ["Ga", 0.3333, 0.6667, 0.1133], ["Ga", 0.3333, 0.1667, 0.1133], ["Ga", 0.5, 0.5, 0.1133], ["Ga", 0.6667, 0.8333, 0.1133], ["Ga", 0.5, 0.0, 0.1133], ["Ga", 0.6667, 0.3333, 0.1133], ["Ga", 0.8333, 0.6667, 0.1133], ["Ga", 0.8333, 0.1667, 0.1133], ["N", 0.1667, 0.6667, 0.1272], ["N", 0.3333, 1.0, 0.1272], ["N", 0.1667, 0.1667, 0.1272], ["N", 0.3333, 0.5, 0.1272], ["N", 0.5, 0.8333, 0.1272], ["N", 0.5, 0.3333, 0.1272], ["N", 0.6667, 0.6667, 0.1272], ["N", 0.8333, 1.0, 0.1272], ["N", 0.6667, 0.1667, 0.1272], ["N", 0.8333, 0.5, 0.1272], ["N", 0.0, 0.8333, 0.1272], ["N", 1.0, 0.3333, 0.1272], ["Ga", 0.1667, 0.6667, 0.1699], ["Ga", 0.3333, 1.0, 0.1699], ["Ga", 0.1667, 0.1667, 0.1699], ["Ga", 0.3333, 0.5, 0.1699], ["Ga", 0.5, 0.8333, 0.1699], ["Ga", 0.5, 0.3333, 0.1699], ["Ga", 0.6667, 0.6667, 0.1699], ["Ga", 0.8333, 1.0, 0.1699], ["Ga", 0.6667, 0.1667, 0.1699], ["Ga", 0.8333, 0.5, 0.1699], ["Ga", 0.0, 0.8333, 0.1699], ["Ga", 1.0, 0.3333, 0.1699], ["N", 0.0, 0.5, 0.1839], ["N", 0.1667, 0.8333, 0.1839], ["N", 0.0, 0.0, 0.1839], ["N", 0.1667, 0.3333, 0.1839], ["N", 0.3333, 0.6667, 0.1839], ["N", 0.3333, 0.1667, 0.1839], ["N", 0.5, 0.5, 0.1839], ["N", 0.6667, 0.8333, 0.1839], ["N", 0.5, 0.0, 0.1839], ["N", 0.6667, 0.3333, 0.1839], ["N", 0.8333, 0.6667, 0.1839], ["N", 0.8333, 0.1667, 0.1839], ["Ga", 0.0, 0.5, 0.2265], ["Ga", 0.1667, 0.8333, 0.2265], ["Ga", 0.0, 0.0, 0.2265], ["Ga", 0.1667, 0.3333, 0.2265], ["Ga", 0.3333, 0.6667, 0.2265], ["Ga", 0.3333, 0.1667, 0.2265], ["Ga", 0.5, 0.5, 0.2265], ["Ga", 0.6667, 0.8333, 0.2265], ["Ga", 0.5, 0.0, 0.2265], ["Ga", 0.6667, 0.3333, 0.2265], ["Ga", 0.8333, 0.6667, 0.2265], ["Ga", 0.8333, 0.1667, 0.2265], ["N", 0.1667, 0.6667, 0.2405], ["N", 0.3333, 1.0, 0.2405], ["N", 0.1667, 0.1667, 0.2405], ["N", 0.3333, 0.5, 0.2405], ["N", 0.5, 0.8333, 0.2405], ["N", 0.5, 0.3333, 0.2405], ["N", 0.6667, 0.6667, 0.2405], ["N", 0.8333, 1.0, 0.2405], ["N", 0.6667, 0.1667, 0.2405], ["N", 0.8333, 0.5, 0.2405], ["N", 0.0, 0.8333, 0.2405], ["N", 1.0, 0.3333, 0.2405], ["H", 0.3333, 1.0, 0.2627], ["H", 0.1667, 0.1667, 0.2627], ["H", 0.3333, 0.5, 0.2627], ["H", 0.5, 0.8333, 0.2627], ["H", 0.6667, 0.6667, 0.2627], ["H", 0.6667, 0.1667, 0.2627], ["H", 0.8333, 0.5, 0.2627], ["H", 0.0, 0.8333, 0.2627], ["H", 1.0, 0.3333, 0.2627], ["O", 0.1962, 0.8116, 0.6534], ["Ta", 0.2845, 0.4667, 0.6731], ["O", 0.2932, 0.6458, 0.9603], ["O", 0.8304, 0.7055, 0.958], ["O", 0.6785, 0.5331, 0.6849], ["O", 0.5764, 0.7693, 0.7551], ["O", 0.0103, 0.8487, 0.9041], ["O", 0.7377, 0.7052, 0.7264], ["O", 0.0095, 0.608, 0.6975], ["O", 0.8929, 0.0018, 0.7033], ["O", 0.3213, 0.7714, 0.6964], ["O", 0.8925, 0.9447, 0.863], ["O", 0.2694, 0.1474, 0.7603], ["Ta", 0.5615, 0.3694, 0.9351], ["O", 0.278, 0.4748, 0.8034], ["Ta", 0.0338, 0.2208, 0.9282], ["O", 0.9288, 0.2627, 0.7059], ["O", 0.0224, 0.0471, 0.6521], ["Ta", 0.1478, 0.5182, 0.7826], ["O", 0.032, 0.4716, 0.751], ["O", 0.5386, 0.5184, 0.9609], ["O", 0.6373, 0.0732, 0.9067], ["O", 0.4608, 0.2521, 0.9011], ["O", 0.8128, 0.1836, 0.9592], ["Ta", 0.3088, 0.1777, 0.6895], ["Ta", 0.8664, 0.1695, 0.7813], ["Ta", 0.4225, 0.7515, 0.7313], ["O", 0.3975, 0.7541, 0.8872], ["O", 0.1595, 0.5017, 0.696], ["O", 0.9864, 0.5005, 0.9598], ["O", 0.912, 0.048, 0.8095], ["Ta", 0.6789, 0.9838, 0.9358], ["Al", 0.0599, 0.7645, 0.7932], ["O", 0.1872, 0.2523, 0.6946], ["Al", 0.3003, 0.2197, 0.8842], ["O", 0.0139, 0.3336, 0.8012], ["O", 0.1298, 0.6577, 0.8009], ["Ta", 0.9774, 0.1583, 0.677], ["O", 0.3714, 0.8052, 0.8331], ["Ta", 0.8413, 0.5215, 0.6715], ["O", 0.0536, 0.005, 0.9613], ["Ta", 0.6739, 0.5665, 0.8507], ["O", 0.7933, 0.2774, 0.7666], ["Al", 0.5608, 0.7796, 0.8783], ["O", 0.1807, 0.5075, 0.8544], ["O", 0.8712, 0.6726, 0.6489], ["O", 0.7233, 0.3455, 0.9132], ["Ta", 0.0378, 0.8849, 0.8598], ["O", 0.6387, 0.5449, 0.9141], ["Ta", 0.7537, 0.8919, 0.7311], ["O", 0.6016, 0.854, 0.7046], ["Ta", 0.6455, 0.23, 0.8787], ["O", 0.7088, 0.0749, 0.8093], ["O", 0.3339, 0.3494, 0.8575], ["Ta", 0.3653, 0.0405, 0.7609], ["O", 0.3003, 0.0133, 0.7033], ["O", 0.2921, 0.6163, 0.6502], ["O", 0.6031, 0.4906, 0.755], ["O", 0.1355, 0.7878, 0.9587], ["Al", 0.1574, 0.6446, 0.6727], ["O", 0.1334, 0.7811, 0.8577], ["O", 0.6498, 0.3831, 0.8566], ["O", 0.343, 0.1612, 0.6515], ["Ta", 0.2252, 0.6801, 0.87], ["Ta", 0.0923, 0.0561, 0.7837], ["O", 0.0149, 0.1451, 0.7614], ["Al", 0.8439, 0.348, 0.941], ["O", 0.487, 0.9749, 0.6529], ["O", 0.9684, 0.3363, 0.916], ["O", 0.8194, 0.1261, 0.6533], ["O", 0.6371, 0.0908, 0.6964], ["Ta", 0.5708, 0.5208, 0.7155], ["O", 0.6725, 0.8229, 0.9629], ["O", 0.4219, 0.457, 0.6505], ["Ta", 0.7115, 0.2108, 0.7273], ["O", 0.1345, 0.6394, 0.9064], ["Ta", 0.0067, 0.8393, 0.9431], ["O", 0.1153, 0.2921, 0.9637], ["O", 0.4608, 0.3199, 0.7071], ["O", 0.4267, 0.5637, 0.7064], ["O", 0.6722, 0.6115, 0.8107], ["O", 0.3946, 0.8885, 0.7486], ["Al", 0.3403, 0.917, 0.6765], ["O", 0.1933, 0.0555, 0.8676], ["O", 0.4106, 0.239, 0.9597], ["O", 0.2963, 0.6057, 0.754], ["Al", 0.9947, 0.4478, 0.7141], ["O", 0.7962, 0.3915, 0.7106], ["Al", 0.6466, 0.6777, 0.9391], ["O", 0.4861, 0.0779, 0.8584], ["O", 0.6503, 0.8444, 0.6505], ["O", 0.8971, 0.6473, 0.7772], ["O", 0.1225, 0.3272, 0.65], ["O", 0.8541, 0.686, 0.8587], ["Ta", 0.7447, 0.6648, 0.7722], ["O", 0.1848, 0.2345, 0.908], ["O", 0.5345, 0.1727, 0.7424], ["O", 0.0363, 0.8868, 0.816], ["Ta", 0.1955, 0.3519, 0.8353], ["O", 0.6373, 0.9249, 0.8541], ["O", 0.6345, 0.8042, 0.9132], ["Ta", 0.8456, 0.068, 0.8458], ["O", 0.724, 0.361, 0.6497], ["O", 0.1806, 0.1891, 0.8116], ["Al", 0.634, 0.9675, 0.6705], ["O", 0.7769, 0.2081, 0.8594], ["O", 0.5437, 0.9784, 0.9615], ["Al", 0.1491, 0.6328, 0.9437], ["O", 0.8755, 0.0391, 0.9255], ["O", 0.4357, 0.0452, 0.798], ["O", 0.8517, 0.869, 0.767], ["O", 0.7509, 0.0558, 0.7467], ["O", 0.6988, 0.3644, 0.9626], ["O", 0.0064, 0.5194, 0.6496], ["Ta", 0.515, 0.9805, 0.829], ["O", 0.5647, 0.6374, 0.8636], ["O", 0.1565, 0.9042, 0.7695], ["O", 0.0226, 0.2229, 0.8552]]}, "definitions": "The barrier for holes is the channel's valence edge less the insulator's, and that for electrons is the insulator's conduction edge less the channel's. By our own rule, the glass's valence edge passes over one filled level for every 20 anions, which in oxides usually puts it 0.2 to 0.7 eV under the highest, and with nitrogen can put it further. Its conduction edge passes over up to as many empty levels that are spread over fewer than ten atoms.", "run_times": ["r²SCAN and HSE06 on the channel's crystal (4 atoms): 11 s on 16 vCPUs (Intel Xeon).", "melt, quench and vibrations of the glass with PET-MAD, 6 runs (96 atoms): 1,826 to 2,094 s each on 4 vCPUs (AMD EPYC).", "r²SCAN relaxation of the glass in the DFT code, 6 runs (96 atoms): 164 to 780 s each on 16 vCPUs (AMD EPYC).", "levels of the glass in the DFT code, once with HSE06 and twice with dielectric-dependent PBE0, 6 runs (96 atoms): 174 to 640 s each on 16 vCPUs (AMD EPYC, Intel Xeon).", "melt and quench of the insulator on the channel with PET-MAD, 10 runs (286 atoms): 1,157 to 2,018 s each on 16 vCPUs (AMD EPYC).", "r²SCAN relaxation of the stack in the DFT code, 10 runs (376 atoms): 320 to 786 s each on 16 vCPUs (AMD EPYC, Intel Xeon)."]}